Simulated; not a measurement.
{"formula": "RbWAsO6", "space_group": "P312", "property": "spin–orbit splittings at the band edges", "method": {"name": "r²SCAN with spin–orbit coupling", "program": "dft", "known_error": "In our tests on 11 semiconductors with no atom heavier than tellurium, r²SCAN's split-off energies were typically 5% under the measured ones (in Carrier and Wei, arXiv:cond-mat/0403409), while its gaps are usually too narrow, and its spin splittings have had only one test against measurement (Sakano et al., arXiv:1205.3005)."}, "notes": ["The bands, and so the gap, were made self-consistent with spin–orbit coupling, with no atom moved.", "Coordinates of k are in the reciprocal axes of the conventional cell.", "The remaining notes are on the crystal's structure and ground state.", "The gap in r²SCAN is typically 20 to 30% too narrow, by our tests."], "structure": {"cell": {"a": 5.064, "c": 6.316}, "sites": [["Rb", "1a", 0, 0, 0], ["W", "1d", "1/3", "2/3", 0.5], ["As", "1f", "2/3", "1/3", 0.5], ["O", "6l", 0.3986, 0.0117, 0.3329]], "relaxed_in": "r²SCAN", "starting_structure": "a calculated one from the Alexandria database"}, "values": {"r²SCAN_gap_without_the_coupling_eV": 2.36, "r²SCAN_gap_with_the_coupling_eV": 2.31, "valence_top_at": "near k = (0.17, −0.01, 0.01)", "conduction_bottom_at": "Γ", "valence_spin_splitting_meV": 61, "conduction_spin_splitting_meV": 0, "conduction_spin_splitting_coefficient_α_eV_Å": 0.06}, "ground_state": {"method": "r²SCAN", "program": "dft", "energy_above_hull_meV_per_atom": 85, "magnetic_order": "none"}, "notes_on_the_results": {"notes": ["Without the coupling, the valence edge at Γ has three levels within 202 meV. With it, the second pair of levels there lies 174 meV lower than the first, and the third 292 meV lower. The closest fit to one threefold level has a split-off energy of 151 meV. That doesn't count as a value, since without the coupling another level lies 403 meV lower, and the coupling here may be strong enough to mingle the two.", "Without the coupling, the conduction edge isn't a threefold level that lies clear of the other bands, so it gets no split-off energy.", "Spins at the valence edge: the band's two branches lie 61 meV apart. The edge is a valley away from the k-points at which time reversal makes them meet, so it has no linear coefficient. Of such points the band comes nearest to the edge at Γ, 21 meV lower, near which its branches part by 2αk, with α of 0.19 eV Å across [0 0 1] and next to nothing along it.", "Spins at the conduction edge: the band's two branches lie within 1 meV of each other. Near Γ they part by 2αk, with a linear coefficient α of 0.06 eV Å across [0 0 1] and next to nothing along it. The spins point towards the point or away from it, in a radial pattern. Their component along any one axis makes up at most 50% of their squared length, with each direction of k weighted by its splitting squared. Rashba's pattern makes up 0% of the spins' squared length, with the same weights."]}, "run_times": {"this_property": ["r²SCAN+SOC single point with band energies (9 atoms, 81 k-points, with a search for the band edges over many further k-points): 27 s on 16 vCPUs (Intel Xeon)."]}}